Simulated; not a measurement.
{"formula": "SrLaGaS4", "space_group": "P2_1/m", "property": "phonon spectrum", "method": {"name": "harmonic phonons by finite displacements in r²SCAN+rVV10", "program": "Our DFT code for the forces and phonopy 4.13 for the interpolation, with our own scripts for the force constants and sums", "known_error": "In our tests of r²SCAN, 11 of 136 crystals with a measured structure had an imaginary mode, and in 7 crystals whose lowest mode was at 20i to 73i cm⁻¹, VASP's lay within 9 cm⁻¹ of it."}, "notes": ["The force constants are from frozen waves at 8 distinct wavevectors, on a superlattice that is at least 13 Å across.", "The LO–TO splitting is from Born charges and ε∞ found by perturbation theory in our DFT code with r²SCAN.", "The optical frequencies at Γ are without the shift of the longitudinal modes.", "The zone's boundary is listed only where a wave doubles the cell.", "The dispersion's lines are in the reciprocal axes of the conventional cell, and run from Γ up to the wave that doubles the primitive cell. A point with * is interpolated, which is least sure for the lowest branches, and can make a real mode imaginary. At ζ = 0 the longitudinal modes have their shift for that direction.", "A negative frequency is an imaginary one.", "Wavevectors q are in the reciprocal axes of the conventional cell.", "The remaining notes are on the crystal's structure and ground state.", "The gap in r²SCAN+rVV10 is typically 20 to 30% too narrow, by our tests."], "caution": "Some of these results are doubtful; see the notes after them.", "structure": {"cell": {"a": 6.627, "b": 6.608, "c": 8.152, "beta": 107.62}, "sites": [["Sr", "2e", 0.241, 0.25, 0.4357], ["La", "2e", 0.273, 0.25, 0.9439], ["Ga", "2e", 0.7305, 0.25, 0.8065], ["S", "2e", 0.9218, 0.25, 0.0881], ["S", "2e", 0.9278, 0.25, 0.6268], ["S", "4f", 0.5031, 0.008, 0.2466]], "relaxed_in": "r²SCAN+rVV10", "starting_structure": "a calculated one from the Alexandria database"}, "values": {"has_imaginary_modes": true, "most_imaginary_frequency_cm-1": -58, "most_imaginary_at": "Γ", "highest_frequency_cm-1": 405, "optical_frequencies_at_gamma_cm-1": [-58, 31, 45, 75, 81, 88, 89, 90, 91, 100, 101, 112, 127, 132, 139, 147, 149, 153, 157, 169, 180, 184, 188, 191, 203, 210, 211, 234, 252, 262, 276, 341, 344, 354, 361, 367, 373, 386, 390], "highest_longitudinal_frequency_at_gamma_cm-1": 405, "frequencies_at_zone_boundary_cm-1": {"q = (0, 0, 1/2)": [-50, 31, 36, 52, 54, 59, 65, 77, 81, 92, 96, 101, 102, 107, 119, 119, 126, 137, 144, 149, 153, 158, 180, 184, 186, 188, 189, 192, 211, 211, 255, 258, 263, 279, 342, 343, 356, 367, 375, 386, 388, 393], "q = (1/2, 0, 1/2)": [-49, -22, 38, 42, 45, 55, 65, 77, 86, 90, 96, 99, 110, 114, 119, 124, 127, 132, 137, 144, 148, 158, 181, 186, 188, 189, 190, 194, 215, 228, 243, 252, 268, 283, 342, 343, 355, 362, 375, 375, 389, 399], "q = (1/2, 0, 0)": [-46, -36, 31, 48, 70, 71, 71, 80, 85, 86, 94, 95, 98, 108, 113, 114, 126, 135, 138, 147, 154, 157, 171, 178, 188, 190, 198, 202, 215, 226, 239, 258, 265, 294, 341, 344, 356, 360, 372, 374, 393, 397], "q = (0, 1/2, 0)": [34, 34, 53, 53, 62, 62, 80, 80, 84, 84, 94, 94, 103, 103, 124, 124, 137, 137, 148, 148, 160, 160, 178, 178, 199, 199, 204, 204, 226, 226, 243, 243, 255, 255, 356, 356, 362, 362, 372, 372, 381, 381], "q = (0, 1/2, 1/2)": [38, 38, 49, 49, 75, 75, 82, 82, 92, 92, 95, 95, 103, 103, 123, 123, 131, 131, 143, 143, 159, 159, 179, 179, 202, 202, 208, 208, 225, 225, 243, 243, 250, 250, 359, 359, 362, 362, 371, 371, 383, 383], "q = (1/2, 1/2, 0)": [50, 50, 58, 58, 65, 65, 74, 74, 82, 82, 96, 96, 108, 108, 116, 116, 132, 132, 142, 142, 157, 157, 184, 184, 197, 197, 215, 215, 224, 224, 240, 240, 258, 258, 357, 357, 361, 361, 374, 374, 380, 380], "q = (1/2, 1/2, 1/2)": [51, 51, 60, 60, 65, 65, 72, 72, 86, 86, 93, 93, 110, 110, 119, 119, 136, 136, 141, 141, 152, 152, 186, 186, 198, 198, 215, 215, 225, 225, 236, 236, 257, 257, 357, 357, 364, 364, 373, 373, 381, 381]}, "dispersion_cm-1": {"(ζ, 0, 0)": {"ζ = 0": [-58, 0, 0, 0, 31, 45, 75, 81, 89, 89, 90, 91, 100, 101, 112, 127, 132, 139, 147, 153, 157, 167, 169, 180, 184, 189, 191, 203, 211, 233, 252, 254, 262, 297, 341, 344, 354, 362, 373, 374, 385, 402], "ζ = 1/4*": [-55, -17, 32, 42, 46, 56, 71, 81, 85, 86, 91, 94, 99, 105, 114, 121, 126, 136, 149, 151, 155, 157, 170, 181, 188, 190, 193, 202, 213, 227, 244, 260, 262, 296, 341, 344, 355, 361, 372, 375, 388, 400], "ζ = 1/2": [-46, -36, 31, 48, 70, 71, 71, 80, 85, 86, 94, 95, 98, 108, 113, 114, 126, 135, 138, 147, 154, 157, 171, 178, 188, 190, 198, 202, 215, 226, 239, 258, 265, 294, 341, 344, 356, 360, 372, 374, 393, 397]}, "(0, ζ, 0)": {"ζ = 0": [0, 0, 0, 31, 38, 67, 75, 81, 88, 89, 90, 91, 100, 101, 112, 127, 132, 139, 147, 149, 153, 157, 169, 180, 184, 191, 203, 210, 211, 231, 234, 252, 262, 276, 344, 354, 361, 365, 367, 373, 385, 390], "ζ = 1/6*": [-7, 20, 30, 38, 46, 73, 79, 82, 84, 87, 89, 94, 97, 102, 114, 129, 130, 140, 145, 146, 156, 158, 171, 182, 183, 195, 204, 209, 210, 234, 234, 250, 260, 273, 347, 354, 361, 366, 366, 373, 384, 389], "ζ = 1/4*": [5, 29, 40, 44, 51, 75, 80, 82, 84, 85, 91, 96, 96, 104, 115, 129, 132, 142, 143, 146, 155, 161, 174, 181, 186, 198, 205, 208, 210, 235, 236, 249, 256, 269, 350, 354, 361, 367, 367, 374, 381, 387], "ζ = 1/2": [34, 34, 53, 53, 62, 62, 80, 80, 84, 84, 94, 94, 103, 103, 124, 124, 137, 137, 148, 148, 160, 160, 178, 178, 199, 199, 204, 204, 226, 226, 243, 243, 255, 255, 356, 356, 362, 362, 372, 372, 381, 381]}, "(0, 0, ζ)": {"ζ = 0": [-58, 0, 0, 0, 31, 45, 75, 81, 89, 89, 90, 91, 100, 101, 112, 127, 135, 139, 148, 153, 157, 166, 169, 180, 189, 191, 192, 203, 210, 211, 252, 258, 262, 281, 341, 344, 354, 367, 373, 385, 390, 394], "ζ = 1/4*": [-54, 22, 31, 38, 42, 50, 71, 78, 83, 89, 92, 97, 101, 105, 113, 126, 133, 134, 148, 153, 153, 163, 175, 181, 187, 188, 192, 199, 210, 212, 254, 258, 263, 280, 342, 343, 355, 367, 374, 386, 389, 394], "ζ = 1/2": [-50, 31, 36, 52, 54, 59, 65, 77, 81, 92, 96, 101, 102, 107, 119, 119, 126, 137, 144, 149, 153, 158, 180, 184, 186, 188, 189, 192, 211, 211, 255, 258, 263, 279, 342, 343, 356, 367, 375, 386, 388, 393]}}, "density_of_states": {"bin_width_cm-1": 25, "percent_of_modes": [1, 6, 8, 13, 8, 11, 5, 10, 7, 5, 5, 1, 0, 2, 11, 6, 0], "percent_imaginary": 1.2}, "mean_frequency_cm-1": null, "zero_point_energy_meV_per_atom": null, "vibrational_entropy_J_per_K_mol_atoms": null, "isochoric_heat_capacity_J_per_K_mol_atoms": null}, "ground_state": {"method": "r²SCAN+rVV10", "program": "our DFT code", "energy_above_hull_meV_per_atom": 44, "magnetic_order": "none"}, "notes_on_the_results": {"notes": ["There are imaginary modes at 4 of the 8 wavevectors that were calculated. The lowest calculated mode is 58i cm⁻¹ at Γ. It has 78% of its kinetic energy on S and 14% on La, and moves the atoms mostly along b. S moves furthest. So the crystal would distort at 0 K, unless zero-point motion prevents it. Heat can make such a structure stable, which harmonic phonons can't show.", "The sums over the modes don't count as values, since they need every mode to be real. With every imaginary mode, which is 1.2% of all, taken as a real one of the same size, the sums over the zone give a mean frequency of 183 cm⁻¹, a zero-point energy of 34.0 meV per atom, and at 298 K an entropy of 34.4 and a heat capacity of 23.0 J/(K·mol of atoms). The lowest gap in the spectrum runs from 297 to 341 cm⁻¹."]}, "run_times": {"this_property": ["Our DFT code, r²SCAN+rVV10 single point, 110 runs: from 9 s (14 atoms, 96 k-points) to 37 s (28 atoms, 48 k-points) on 16 vCPUs (AMD EPYC), summing to 49 min.", "Our DFT code, r²SCAN DFPT permittivity and Born charges with their ground state (14 atoms, 48 k-points, further k-points of its own for the field's response): 40 s on 16 vCPUs (AMD EPYC).", "phonopy, phonon spectrum and thermal properties from given force constants (14 atoms): 4 s on 4 vCPUs (Intel Xeon).", "phonopy, phonon density of states from given force constants (14 atoms): 2 s on 4 vCPUs (Intel Xeon).", "phonopy, phonon dispersion from given force constants (14 atoms): 2 s on 4 vCPUs (Intel Xeon).", "Together these used 13 vCPU-hours."]}}